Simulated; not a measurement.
{"formula": "Mn2Pt5Ge", "space_group": "Pbam", "property": "electric field gradients and quadrupole couplings", "method": {"name": "r²SCAN", "program": "dft", "known_error": "These runs use the DFT code's usual PAW data, as the ground state did."}, "notes": ["The gradients are for atoms at rest. Vzz is the tensor's principal value of largest size. A coupling is the size of eQVzz/h, for the isotope's tabulated quadrupole moment Q (Stone, IAEA, INDC(NDS)-0833, 2021). A site's number counts its element's sites in the structure's order.", "Spin–orbit coupling is left out, which can move the gradients at and beside Pt. In our tests it moved some heavy elements' by next to nothing, and Bi's in Bi₂Se₃ by over half.", "The gradients are those of the magnetic state, whose order, uneven filling of the orbitals or slight distortion can give a site a gradient or an asymmetry that the structure's symmetry forbids. Where it makes a site's atoms differ, the largest is given. An NQR line leaves out the hyperfine field of that order, which would split it.", "The remaining notes are on the crystal's structure and ground state.", "r²SCAN can give a metal moments that are too large, or that the real one lacks, and can choose the wrong order."], "caution": "Some of these results are doubtful; see the notes after them.", "structure": {"cell": {"a": 5.523, "b": 10.799, "c": 4.011}, "sites": [["Mn", "4g", 0.1896, 0.1399, 0], ["Pt", "2b", 0, 0, 0.5], ["Pt", "4g", 0.2004, 0.3924, 0], ["Pt", "4h", 0.0533, 0.7417, 0.5], ["Ge", "2d", 0, 0.5, 0.5]], "relaxed_in": "r²SCAN", "starting_structure": "a calculated one from the Alexandria database"}, "values": {"sites": {"Mn": {"Vzz_1e21_V_per_m2": 1.64, "asymmetry": 0.73, "isotope": "55Mn", "quadrupole_coupling_size_MHz": 13.1, "highest_NQR_line_MHz": 3.63}, "Pt1": {"Vzz_1e21_V_per_m2": 15.2, "asymmetry": 0.1, "Vzz_axis": "at 55° to its shortest bond (to Mn)"}, "Pt2": {"Vzz_1e21_V_per_m2": 7.93, "asymmetry": 0.69, "Vzz_axis": "at 51° to its shortest bond (to Ge)"}, "Pt3": {"Vzz_1e21_V_per_m2": -7.52, "asymmetry": 0.54, "Vzz_axis": "along a (towards a neighbouring Pt)"}, "Ge": {"Vzz_1e21_V_per_m2": 6.98, "asymmetry": 0.13, "isotope": "73Ge", "quadrupole_coupling_size_MHz": 33.1, "highest_NQR_line_MHz": 5.51}}}, "ground_state": {"method": "r²SCAN", "program": "dft", "energy_above_hull_meV_per_atom": 0, "magnetic_order": "antiferromagnetic"}, "notes_on_the_results": {"notes": ["By Löwdin's projections in the DFT code, Pt1's d orbitals hold 9.10 electrons, and dxy + dx²−y² − (dxz + dyz)/2 − dz² is −0.01, with z along the axis of Vzz; Pt2's d orbitals hold 9.08 electrons, and dxy + dx²−y² − (dxz + dyz)/2 − dz² is −0.03, with z along the axis of Vzz; Pt3's d orbitals hold 9.10 electrons, and dxy + dx²−y² − (dxz + dyz)/2 − dz² is +0.01, with z along the axis of Vzz. These counts move charge from anions to cations, so they compare only between sites with like neighbours, and to about 0.03 electron. A positive imbalance makes Vzz more positive, but uneven p orbitals, which aren't counted, often outweigh it.", "The gradient at Pt1, Pt2 and Pt3 is what is left of large parts that cancel.", "At Mn and Ge, a coarser mesh of k-points may change the gradient by up to a quarter, or by 0.04 × 10²¹ V/m² where it is small.", "We haven't compared a gradient at Pt1, Pt2 and Pt3 with measurement, so the known error doesn't cover it."]}, "run_times": {"this_property": ["r²SCAN single point with electric field gradients (32 atoms, 210 k-points, spin-polarised): 1.8 min on 16 vCPUs (Intel Xeon).", "r²SCAN single point with electric field gradients on a coarser k-mesh as a check (32 atoms, 108 k-points, spin-polarised): 5.6 min on 16 vCPUs (Intel Xeon).", "r²SCAN single point (32 atoms, 200 k-points, spin-polarised): 64 s on 16 vCPUs (AMD EPYC).", "Together these used 2.3 vCPU-hours."]}}